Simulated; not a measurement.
{"title": "Selective deposition: binding and first reactions of SiMe₂(C₂H₄CF₃)(NMe₂) [(dimethylamino)dimethyl(3,3,3-trifluoropropyl)silane] on amorphous SiO₂ with 4.1 OH per nm²", "notation": "A star marks what is bound to the surface. Me is methyl, C₂H₄CF₃ is 3,3,3-trifluoropropyl and NMe₂ is dimethylamido.", "series": [{"series": "Selective deposition: SiMe₂(C₂H₄CF₃)(NMe₂) [(dimethylamino)dimethyl(3,3,3-trifluoropropyl)silane] on each surface", "what_changes": "the surface"}, {"series": "Selective deposition: each inhibitor on amorphous SiO₂ with 4.1 OH per nm²", "what_changes": "the inhibitor"}], "method": {"slab": "The slab was cut from a glass that the learned potential PET-MAD-S 1.6 quenched from the melt, and that r²SCAN+rVV10 relaxed to zero stress. Its lower part is held, and the cut bonds there are capped with H or OH. That potential chose which silanols to condense, and annealed the top, and r²SCAN+rVV10 then chose among several forms. For this record DFT relaxed all but the 34 held atoms of the slab's 101 (Si₂₉H₁₂O₆₀), in a periodic cell of 12.05 by 12.04 Å at 91° (1.45 nm²) that is 32.5 Å high.", "dft": "Plane-wave PAW DFT, with a cutoff of 570 eV (around which the plane waves fade out), the Γ point alone, Gaussian smearing of 0.01 eV and a dipole correction. Each gas is one molecule in a box, at the same cutoff. Structures were converged on r²SCAN+rVV10's own forces, to 0.03 eV/Å unless a doubt says otherwise, by our optimiser, in which a learned potential only chooses the next point. Each energy is then a single point with a search for lower electronic states, magnetic ones included. The values in HSE06-D3(BJ), optB88-vdW, rev-vdW-DF2 and ωB97M-V are such single points on r²SCAN+rVV10's structures, and not those methods' own minima or saddles.", "search_for_poses": "Poses of the whole molecule were proposed by the learned potential PET-MAD-S 1.6.0 and another learned potential, from 240 starts and by brief heating. DFT relaxed 7 of the lowest. The bound state is the lowest that stayed whole, of those and of the reactions' own starts, and a lower one may exist.", "search_for_reactions": "The sorts of reaction were chosen by rule, from the molecule's groups and the face's sites. Each was searched with the potential PET-MAD (PET-MAD-S 1.6, learned from r²SCAN without spin), with D3(BJ) added, from many docked starts at a few sites of each kind and from the lowest poses, by climbing from half-made bonds and by driving them. A second search with a learned potential proposed further paths. DFT followed the likeliest paths of the likeliest sorts, going by their tops and by how firmly their products are held. A product is its own path's, and a lower one may lie at another site. A saddle has a negative curvature in DFT, and was followed down on both sides. No barrier was searched for between the gas, the bound state and a path's own start. A lower path, or another reaction altogether, may exist.", "warnings": "The optimiser's points go through the program's interface for dynamics, which can warn of a trajectory's energy whenever the search jumps to an unrelated structure. A real change of electronic state at a given structure shows against its single point, and is then listed as a doubt.", "states": "All of these are r²SCAN+rVV10's, unless a key names another method. An atom's number is its place in the cell, and a bonded neighbour is any atom within about 1.3 times the sum of the covalent radii, which at a saddle can be a mere contact. Energies count from the surface before the step, with any arriving gas far away. An imaginary wavenumber is from DFT's curvature along a direction that the optimiser's model gave, so its size is a lower limit. A slab's gap and edges are those of the whole thin slab at its k-points, surface states and underside included, so they aren't the material's own. Where a molecule has no bound empty level, its LUMO is a state of its box. The dipole is the whole cell's, and is positive where its positive end is on top. Lists of vibrations hold the other atoms still, and so can give a smaller imaginary one. Positions are those of the molecule and the atoms that hold it, with the vacuum along +z."}, "known_errors": ["This method's transition states missed our check against measurements: r²SCAN+rVV10 put 18 of 19, mostly of small molecules on silicon and metals, lower against the gas than experiments do, and was off by 0.38 eV on average (76% of their mean size, or 3.7 decades in a rate at 250 °C), and rev-vdW-DF2 by 0.30 eV (59%). A second check judged r²SCAN+rVV10's mean errors by pass marks that we fixed beforehand. Its measurements are mostly of small molecules, and its desorptions mostly of weakly bound ones, near 200 K. The 55 free-energy barriers to desorption from metals were 22% off, mostly too high, which passes, but is no better than guessing one value for all (rev-vdW-DF2 was 30% off, mostly too low, and misses). Without Au and Ag r²SCAN+rVV10's error is 32%, which would miss. The 31 on bare oxides and graphite were 18% off, which passes (rev-vdW-DF2 was 29% off, and misses). The 20 prefactors of desorption were 1.5 decades off, mostly too high, which only just passes, but is no better than guessing one value for all. The 16 free-energy barriers to a first reaction on metals were 26% off, mostly too low, which misses (rev-vdW-DF2 was 26% off, mostly too low, and misses). The 14 free-energy barriers to a layer's decomposition on metals were 51% off, mostly too high, which misses, and is no better than guessing one value for all (rev-vdW-DF2 was 50% off, and misses). The worst was four times too high, in a perfect layer that left its fragments no free site, and 3 more layers gave no value. The 10 chances that a precursor reacts at a collision were 4.2 decades off, too high in 8, which misses, and is no better than guessing one value for all (rev-vdW-DF2 was 4.0 decades off, too high in 8, and misses). About half of those references are our estimates from the dose that saturates a face, whereas the calculation is for its best site. The 12 chances that H₂ or CH₄ reacts at a collision with a metal were 1.6 decades off, too high in 12, which passes (rev-vdW-DF2 was 1.0 decades off, too high in 10, and passes). The 43 full layers' densities were 27% off, which misses. On metals the outcome was right for 42 of 43 molecules that react on heating, and 18 of 27 that leave whole, which misses. Another 5 of its slowest cases hadn't ended. No rate was checked for a precursor of Mo, Ru or Hf, on a native oxide, or for any precursor on a layer.", "In r²SCAN+rVV10, 39 bound states moved by 0.02 eV on average (1% of the binding), and by 0.2 eV at most. The tops of 34 fastest reactions moved by 0.11 eV (11% of the barrier): four were lower by 0.1 to 0.5 eV, and three were higher, the worst by 0.8 and 1.2 eV. Once a slower reaction's top fell by 0.5 eV, which made it the fastest. Both searches share their potentials and their rules for sites, so they can miss the same path.", "Outside the rates, energies are electronic ones, extrapolated to no smearing, with no zero-point, thermal or entropy terms and no spin–orbit coupling. They hold for this slab and coverage, and the slab's size wasn't varied for this case.", "The face is one ideal slab, without steps, defects or impurities other than any that its description names, and it carries one such molecule in each cell.", "These are calculated steps on ideal slabs, and no forecast of whether or where a film grows, even where the methods agree. A rule that we built on such steps called 22 of 50 published cases of selective deposition rightly (44%), where always saying “no selectivity” gets 25.", "The SiO₂ slab isn't in its lowest form. The values here count from the slab as it was prepared, unless they say otherwise."], "doubts": ["This is one patch of 1.5 nm² of one glass, whose sites differ from each other and from other patches'. It has strained small rings, and hollows about 5 Å deep."], "binding": {"value": {"quantity": "adsorption energy, which is negative where it binds. With its sign turned it's the barrier to desorption, if none lies in the way of adsorption", "eV": {"r²SCAN+rVV10": -1.16, "HSE06-D3(BJ)": -1.23, "optB88-vdW": -1.39, "rev-vdW-DF2": -1.11, "ωB97M-V": -1.11}, "agreement": "The slab's 5 methods with dispersion agree on the sign, and span 0.28 eV, or 24% of r²SCAN+rVV10's value."}, "relaxed_poses_above_the_lowest_in_r²SCAN+rVV10_eV": "0.00, 0.00, 0.00, 0.04, 0.05, 0.29, 0.29. These are the relaxations' own energies, before any search for a lower magnetic state.", "held_by": "1 hydrogen bond between its N and the face's H", "shortest_distances_Å": {"its N to the face's H": 1.52}, "its_most_stretched_bond": "Si–N, by 3%", "states": {"the surface alone": {"bonded_neighbours_Å": {"H101": "O100 0.96"}, "bader_charges_e": {"H101": 0.62}, "gap_eV": {"r²SCAN+rVV10": 6.22, "HSE06-D3(BJ)": 7.34}, "band_edges_from_the_vacuum_eV": {"r²SCAN+rVV10": {"highest_filled": -8.15, "lowest_empty": -1.93}, "HSE06-D3(BJ)": {"highest_filled": -9.09, "lowest_empty": -1.75}}, "dipole_e_Å": -0.49}, "the free molecule": {"bonded_neighbours_Å": {"Si102": "N122 1.73, C107 1.87, C103 1.87, C116 1.88", "N122": "C123 1.45, C121 1.45, Si102 1.73", "C123": "H127 1.09, H129 1.10, H128 1.10, N122 1.45"}, "bader_charges_e": {"Si102": 3.01, "N122": -1.52, "C123": 0.41}, "homo_lumo_gap_eV": {"r²SCAN+rVV10": 4.96, "HSE06-D3(BJ)": 5.33}}, "the bound molecule": {"bonded_neighbours_Å": {"H101": "O100 1.06", "Si102": "N122 1.79, C107 1.86, C103 1.86, C116 1.88", "N122": "C121 1.47, C123 1.47, Si102 1.79", "C123": "H127 1.09, H128 1.09, H129 1.10, N122 1.47"}, "bader_charges_e": {"H101": 0.62, "Si102": 2.99, "N122": -1.46, "C123": 0.34, "sum over the atoms from the gas": 0.12}, "gap_eV": {"r²SCAN+rVV10": 4.77, "HSE06-D3(BJ)": 5.67}, "dipole_e_Å": -0.36}}, "vibrations": {"method": "r²SCAN+rVV10, harmonic, with imaginary wavenumbers written as negative", "moving_atoms": "C7H17F3NSi", "zero_point_energy_less_the_reactants_eV": 0.03, "wavenumbers_per_cm": [3117, 3115, 3107, 3107, 3106, 3102, 3092, 3061, 3056, 3052, 3046, 3026, 3018, 3014, 2989, 2984, 1922, 1512, 1497, 1494, 1481, 1474, 1459, 1452, 1448, 1444, 1441, 1438, 1433, 1384, 1344, 1340, 1285, 1279, 1275, 1257, 1216, 1204, 1202, 1155, 1134, 1110, 1100, 1064, 1058, 1035, 941, 906, 856, 842, 813, 799, 757, 749, 700, 672, 658, 633, 580, 547, 533, 433, 388, 368, 367, 327, 279, 259, 244, 224, 213, 189, 185, 175, 163, 151, 126, 120, 106, 82, 65, 61, 38, 35, 33, 28, 14]}, "positions_Å": "O100 11.18 5.30 15.82; H101 12.00 4.97 16.42; Si102 14.42 3.71 16.80; C103 15.55 5.07 16.20; H104 15.05 5.75 15.52; H105 16.38 4.62 15.65; H106 15.98 5.65 17.02; C107 13.88 2.60 15.41; H108 13.52 1.64 15.76; H109 13.08 3.06 14.83; H110 14.72 2.43 14.73; F111 17.58 1.60 19.58; C112 17.04 0.92 18.55; F113 18.03 0.18 18.01; F114 16.15 0.05 19.08; C115 16.41 1.83 17.53; C116 15.27 2.67 18.11; H117 17.21 2.45 17.13; H118 16.06 1.19 16.72; H119 14.53 2.00 18.57; H120 15.65 3.31 18.92; C121 13.15 5.63 18.35; N122 12.95 4.46 17.48; C123 12.03 3.49 18.12; H124 13.63 5.36 19.30; H125 13.77 6.37 17.84; H126 12.18 6.08 18.57; H127 11.88 2.64 17.46; H128 11.06 3.97 18.29; H129 12.42 3.15 19.09"}, "reactions": [{"sort": "exchange of its NMe₂ with the face's O–H", "equation": "O–H* + SiMe₂(C₂H₄CF₃)(NMe₂) → O–SiMe₂(C₂H₄CF₃)* + HNMe₂", "reacting_bonds": {"where_the_path's_search_began": "at an OH bonded to one Si, with that group's own hydrogen", "bonds_to_form": ["H99–N122", "Si102–O98"], "bonds_to_break": ["O98–H99"], "bonds_free_to_break_or_stay": ["Si102–N122"]}, "outcome": "Two saddles were found on the path.", "doubts": ["Some of these results are doubtful; see the notes after them."], "values": [{"quantity": "barrier, from the bound molecule to the highest saddle", "eV": {"r²SCAN+rVV10": 0.47, "HSE06-D3(BJ)": 0.69, "optB88-vdW": 0.58, "rev-vdW-DF2": 0.6, "ωB97M-V": 0.44}, "agreement": "The slab's 5 methods with dispersion span 0.25 eV, or 53% of r²SCAN+rVV10's value."}, {"quantity": "energy of the highest saddle, from the reactants apart", "eV": {"r²SCAN+rVV10": -0.69, "HSE06-D3(BJ)": -0.54, "optB88-vdW": -0.81, "rev-vdW-DF2": -0.51, "ωB97M-V": -0.67}, "agreement": "The slab's 5 methods with dispersion agree on the sign, and span 0.30 eV, or 43% of r²SCAN+rVV10's value."}, {"quantity": "reaction energy with all the products on the surface, from the reactants apart", "eV": {"r²SCAN+rVV10": -1.61, "HSE06-D3(BJ)": -1.63, "optB88-vdW": -1.83, "rev-vdW-DF2": -1.46, "ωB97M-V": -1.65}, "agreement": "The slab's 5 methods with dispersion agree on the sign, and span 0.37 eV, or 23% of r²SCAN+rVV10's value."}, {"quantity": "reaction energy with the by-product in the gas, from the reactants apart", "eV": {"r²SCAN+rVV10": -1.16, "HSE06-D3(BJ)": -1.15, "optB88-vdW": -1.25, "rev-vdW-DF2": -1.03, "ωB97M-V": -1.16}, "agreement": "The slab's 5 methods with dispersion agree on the sign, and span 0.22 eV, or 19% of r²SCAN+rVV10's value."}, {"quantity": "desorption energy of the by-product, which includes the surface's relaxation afterwards, with no barrier searched for", "eV": {"r²SCAN+rVV10": 0.45, "HSE06-D3(BJ)": 0.48, "optB88-vdW": 0.58, "rev-vdW-DF2": 0.43, "ωB97M-V": 0.48}, "agreement": "The slab's 5 methods with dispersion agree on the sign, and span 0.15 eV, or 33% of r²SCAN+rVV10's value."}], "states": [{"state": "the path's start", "is": "a minimum", "energy_eV": -1.13, "lengths_Å": {"H99–N122": 1.51, "Si102–O98": 3.51, "O98–H99": 1.06, "Si102–N122": 1.78}, "bonded_neighbours_Å": {"O98": "H99 1.06, Si74 1.60", "H99": "O98 1.06", "Si102": "N122 1.78, C107 1.86, C103 1.87, C116 1.88", "N122": "C123 1.47, C121 1.47, Si102 1.78"}, "bader_charges_e": {"O98": -1.51, "H99": 0.62, "Si102": 2.99, "N122": -1.47, "sum over the atoms from the gas": 0.12}, "gap_eV": {"r²SCAN+rVV10": 5.22, "HSE06-D3(BJ)": 6.11}, "dipole_e_Å": 0.33}, {"state": "saddle 1", "is": "a saddle", "energy_eV": -0.75, "lengths_Å": {"H99–N122": 1.02, "Si102–O98": 2.19, "O98–H99": 2.13, "Si102–N122": 1.92}, "angles_deg": {"O98–H99–N122": 101, "Si102–N122–H99": 107, "H99–O98–Si102": 68, "N122–Si102–O98": 76}, "imaginary_wavenumber_per_cm": 32, "bonded_neighbours_Å": {"O98": "Si74 1.58, Si102 2.19", "H99": "N122 1.02", "Si102": "C107 1.88, C116 1.89, C103 1.91, N122 1.92, O98 2.19", "N122": "H99 1.02, C121 1.48, C123 1.49, Si102 1.92"}, "bader_charges_e": {"O98": -1.59, "H99": 0.46, "Si102": 2.97, "N122": -1.29}, "gap_eV": {"r²SCAN+rVV10": 5.53, "HSE06-D3(BJ)": 6.34}, "dipole_e_Å": 0.39}, {"state": "intermediate 1", "is": "a minimum", "energy_eV": -0.77, "lengths_Å": {"H99–N122": 1.02, "Si102–O98": 2.04, "O98–H99": 2.16, "Si102–N122": 1.94}}, {"state": "saddle 2", "is": "a saddle", "energy_eV": -0.69, "lengths_Å": {"H99–N122": 1.02, "Si102–O98": 1.88, "O98–H99": 2.17, "Si102–N122": 2.06}, "angles_deg": {"O98–H99–N122": 95, "Si102–N122–H99": 105, "H99–O98–Si102": 76, "N122–Si102–O98": 77}, "imaginary_wavenumber_per_cm": 51, "bonded_neighbours_Å": {"O98": "Si74 1.60, Si102 1.88", "H99": "N122 1.02", "Si102": "O98 1.88, C116 1.89, C107 1.90, C103 1.93, N122 2.06", "N122": "H99 1.02, C121 1.48, C123 1.48, Si102 2.06"}, "bader_charges_e": {"O98": -1.64, "H99": 0.42, "Si102": 3.0, "N122": -1.2}, "gap_eV": {"r²SCAN+rVV10": 4.78, "HSE06-D3(BJ)": 5.61}, "dipole_e_Å": -0.04}, {"state": "the path's end", "is": "a minimum", "energy_eV": -1.61, "lengths_Å": {"H99–N122": 1.01, "Si102–O98": 1.69, "O98–H99": 4.46, "Si102–N122": 4.12}, "bonded_neighbours_Å": {"O98": "Si74 1.61, Si102 1.69", "H99": "N122 1.01", "Si102": "O98 1.69, C103 1.85, C107 1.86, C116 1.87", "N122": "H99 1.01, C121 1.45, C123 1.45"}, "bader_charges_e": {"O98": -1.67, "H99": 0.36, "Si102": 3.04, "N122": -1.04}, "gap_eV": {"r²SCAN+rVV10": 3.57, "HSE06-D3(BJ)": 4.54}, "dipole_e_Å": -0.23}, {"state": "the surface after the step", "is": "a minimum", "lengths_Å": {"Si102–O98": 1.68}, "bonded_neighbours_Å": {"O98": "Si74 1.61, Si102 1.68", "Si102": "O98 1.68, C103 1.85, C107 1.86, C116 1.88"}, "bader_charges_e": {"O98": -1.67, "Si102": 3.04}, "gap_eV": {"r²SCAN+rVV10": 6.02, "HSE06-D3(BJ)": 6.92}, "band_edges_from_the_vacuum_eV": {"r²SCAN+rVV10": {"highest_filled": -7.52, "lowest_empty": -1.5}, "HSE06-D3(BJ)": {"highest_filled": -8.19, "lowest_empty": -1.28}}, "dipole_e_Å": -0.17}, {"state": "the leaving gas", "is": "a molecule of C₂H₇N", "lengths_Å": {"H99–N122": 1.01}, "bonded_neighbours_Å": {"H99": "N122 1.01", "N122": "H99 1.01, C121 1.45, C123 1.45"}, "bader_charges_e": {"H99": 0.34, "N122": -1.03}, "homo_lumo_gap_eV": {"r²SCAN+rVV10": 5.15, "HSE06-D3(BJ)": 5.6}}], "vibrations_at_its_top": {"method": "r²SCAN+rVV10, harmonic, with imaginary wavenumbers written as negative", "moving_atoms": "C7H18F3NOSi", "zero_point_energy_less_the_reactants_eV": 0.15, "wavenumbers_per_cm": [3702, 3486, 3167, 3141, 3131, 3127, 3123, 3119, 3108, 3082, 3069, 3068, 3050, 3049, 3036, 3017, 3010, 3005, 1512, 1503, 1502, 1488, 1477, 1471, 1464, 1461, 1458, 1451, 1448, 1439, 1423, 1367, 1338, 1292, 1279, 1267, 1265, 1242, 1233, 1215, 1130, 1072, 1071, 1054, 1046, 1040, 1027, 920, 912, 881, 840, 837, 819, 806, 780, 746, 731, 669, 644, 612, 608, 547, 528, 518, 462, 440, 420, 403, 390, 369, 348, 325, 295, 268, 246, 232, 223, 202, 196, 181, 155, 147, 139, 131, 115, 94, 77, 58, 49, 46, 32, 27, -71]}, "positions_Å": {"saddle 2": "Si74 7.31 1.89 14.85; O98 7.17 2.86 16.12; H99 6.70 4.92 16.65; Si102 6.17 2.70 17.71; C103 5.79 2.90 19.59; H104 6.69 2.82 20.20; H105 5.17 2.04 19.86; H106 5.25 3.79 19.90; C107 7.02 1.02 17.99; H108 8.06 1.22 18.29; H109 6.56 0.47 18.81; H110 7.08 0.36 17.12; F111 1.54 2.21 17.21; C112 2.33 1.43 16.45; F113 1.73 0.20 16.41; F114 2.27 1.91 15.20; C115 3.73 1.34 16.98; C116 4.44 2.69 16.93; H117 3.65 0.96 18.01; H118 4.25 0.58 16.39; H119 4.50 3.02 15.89; H120 3.83 3.42 17.46; C121 5.52 5.67 18.06; N122 6.56 4.71 17.64; C123 7.83 5.01 18.33; H124 5.84 6.68 17.81; H125 4.58 5.46 17.55; H126 5.36 5.60 19.14; H127 8.60 4.31 17.99; H128 7.68 4.89 19.40; H129 8.16 6.03 18.11", "the surface after the step": "Si74 7.35 1.84 14.82; O98 7.16 2.80 16.11; Si102 6.22 2.88 17.50; C103 6.71 4.47 18.31; H104 7.78 4.50 18.50; H105 6.19 4.59 19.27; H106 6.46 5.33 17.69; C107 6.60 1.38 18.52; H108 7.66 1.34 18.78; H109 6.04 1.39 19.46; H110 6.35 0.46 18.00; F111 1.53 2.31 17.22; C112 2.33 1.66 16.36; F113 1.79 0.41 16.19; F114 2.21 2.28 15.17; C115 3.75 1.56 16.83; C116 4.41 2.93 16.99; H117 3.72 1.01 17.77; H118 4.27 0.95 16.10; H119 4.34 3.50 16.06; H120 3.87 3.52 17.75"}, "notes_on_the_results": {"doubts": ["At saddle 2 none of the step's own bonds is clearly forming or breaking: each is either well beyond a bond's length or little changed by the unstable mode, in which H106 moves most. So it's either a very loose saddle or that of another motion on the way, such as a group's turning. Values that rest on it are this path's, and a better path may lie lower."]}}], "rates": {"about": "Rates are by transition-state theory, from each named method's energies on r²SCAN+rVV10's structures, with a value for each temperature. The spread is the range of the methods' logarithms. rev-vdW-DF2 and optB88-vdW are close kin, so their agreement shows little. Gases are ideal, with their translation, rigid rotation, symmetry number and spin. Calculated vibrations are r²SCAN+rVV10's harmonic ones, of the whole molecule and of the surface's light atoms that it engages. A small imaginary one counts as real, and any under 50 cm⁻¹ is raised to that. Every site is taken to cover 0.2 nm², to match the calculated one, to ignore its neighbours and to trap each molecule that strikes it while it's empty. Desorption follows from that by detailed balance. “At once” marks a constant over kT/h, about 10¹³ s⁻¹, where this theory fails and no spread is given. A reaction's rate is how fast an unreacted site is converted for good, if that were its only reaction. A product can fall back until its by-product leaves, or until a further step uses it up, which is assumed to take a second. Only the time that a site spends unreacted is counted, so a rate can exceed that step's. The rate includes the wait for a molecule, so it can't exceed the collisions, and methods that all reach that limit may still differ on the barrier. Tunnelling, other conformers and a weakly bound molecule's free gliding are left out, so the spread isn't the whole error. These are single steps on an ideal face, and not rates of growth.", "celsius": [150, 250, 350, 450], "gas_pressure_Pa": 10, "log10_collisions_with_a_site_per_second": [4.3, 4.2, 4.2, 4.1], "the_whole_molecule": {"vibrations": "calculated", "entropy_of_adsorption_J_per_mol_K_at_250_C_and_1_bar": -220, "desorption": {"log10_prefactor_per_second_at_250_C": 19.5, "arrhenius_activation_energy_eV_at_250_C": {"r²SCAN+rVV10": 1.08, "rev-vdW-DF2": 1.03, "optB88-vdW": 1.31, "HSE06-D3(BJ)": 1.15, "ωB97M-V": 1.04}, "log10_rate_constant_per_second": {"r²SCAN+rVV10": [6.6, 9.1, 10.8, 11.9], "rev-vdW-DF2": [7.2, 9.6, 11.1, 12.3], "optB88-vdW": [3.8, 6.9, 8.9, 10.3], "HSE06-D3(BJ)": [5.8, 8.4, 10.2, 11.4], "ωB97M-V": [7.1, 9.5, 11.1, 12.2], "spread": [3.4, 2.7, 2.2, 2.0]}}, "log10_share_of_sites_taken_if_it_did_not_react": {"r²SCAN+rVV10": [-2.4, -4.9, -6.6, -7.8], "rev-vdW-DF2": [-2.9, -5.3, -7.0, -8.1], "optB88-vdW": [-0.1, -2.6, -4.7, -6.2], "HSE06-D3(BJ)": [-1.5, -4.2, -6.0, -7.3], "ωB97M-V": [-2.8, -5.3, -6.9, -8.1], "spread": [2.8, 2.7, 2.3, 1.9]}}, "reactions": [{"equation": "O–H* + SiMe₂(C₂H₄CF₃)(NMe₂) → O–SiMe₂(C₂H₄CF₃)* + HNMe₂", "vibrations": "calculated", "over_its_transition_state_from_the_bound_molecule": {"log10_prefactor_per_second_at_250_C": 11.7, "arrhenius_activation_energy_eV_at_250_C": {"r²SCAN+rVV10": 0.58, "rev-vdW-DF2": 0.72, "optB88-vdW": 0.69, "HSE06-D3(BJ)": 0.8, "ωB97M-V": 0.56}, "log10_rate_constant_per_second": {"r²SCAN+rVV10": [4.7, 6.0, 6.9, 7.6], "rev-vdW-DF2": [3.1, 4.7, 5.9, 6.7], "optB88-vdW": [3.4, 5.0, 6.0, 6.8], "HSE06-D3(BJ)": [2.1, 3.9, 5.2, 6.1], "ωB97M-V": [5.0, 6.3, 7.2, 7.8], "spread": [2.9, 2.4, 2.0, 1.7]}}, "log10_reverse_rate_constant_per_second": {"r²SCAN+rVV10": [-1.4, 0.8, 2.3, 3.4], "rev-vdW-DF2": [-1.8, 0.5, 2.0, 3.2], "optB88-vdW": [-2.5, -0.1, 1.5, 2.7], "HSE06-D3(BJ)": [-3.3, -0.7, 1.0, 2.3], "ωB97M-V": [-2.0, 0.4, 1.9, 3.1], "spread": [1.9, 1.5, 1.3, 1.1]}, "desorption_of_its_by_product": {"log10_prefactor_per_second_at_250_C": 15.8, "arrhenius_activation_energy_eV_at_250_C": {"r²SCAN+rVV10": 0.34, "rev-vdW-DF2": 0.32, "optB88-vdW": 0.47, "HSE06-D3(BJ)": 0.37, "ωB97M-V": 0.37}, "log10_rate_constant_per_second": {"r²SCAN+rVV10": [11.7, 12.5, 13.0, "at once"], "rev-vdW-DF2": [12.0, 12.7, "at once", "at once"], "optB88-vdW": [10.2, 11.3, 12.0, 12.5], "HSE06-D3(BJ)": [11.4, 12.3, 12.8, "at once"], "ωB97M-V": [11.3, 12.2, 12.8, 13.2], "spread": [1.8, 1.4, null, null]}}, "log10_chance_that_a_colliding_molecule_reacts_before_it_leaves": {"r²SCAN+rVV10": [-1.9, -3.1, -3.8, -4.4], "rev-vdW-DF2": [-4.1, -4.8, -5.3, -5.6], "optB88-vdW": [-0.6, -1.9, -2.8, -3.5], "HSE06-D3(BJ)": [-3.6, -4.5, -5.0, -5.4], "ωB97M-V": [-2.1, -3.2, -3.9, -4.4], "spread": [3.5, 2.9, 2.5, 2.1]}, "log10_rate_per_site_per_second": {"r²SCAN+rVV10": [2.3, 1.1, 0.3, -0.2], "rev-vdW-DF2": [0.2, -0.6, -1.1, -1.5], "optB88-vdW": [3.2, 2.3, 1.4, 0.7], "HSE06-D3(BJ)": [0.6, -0.2, -0.8, -1.2], "ωB97M-V": [2.2, 1.0, 0.2, -0.3], "spread": [3.0, 2.9, 2.5, 2.2]}}]}, "run_times": ["placing of the adsorbate's starts, by geometry alone: 7 s on 4 vCPUs (AMD EPYC).", "relaxations with a learned potential, and not DFT, 2 runs (129 atoms): 4 to 61 s each on one shared H100.", "anneals by molecular dynamics, and relaxations with a learned potential, and not DFT, 2 runs (119 to 129 atoms): 27 to 51 s each on one shared H100.", "search for poses with the learned potential PET-MAD-S 1.6.0 and D3 (129 atoms): 2,504 s on 16 vCPUs (AMD EPYC).", "r²SCAN+rVV10 relaxation, with the learned potential PET-MAD choosing the steps, 12 runs (101 to 129 atoms): 30 to 223 s each on 16 vCPUs (AMD EPYC, Intel Xeon).", "r²SCAN+rVV10 single point, with a search for lower electronic states, 11 runs (101 to 129 atoms): 45 to 244 s each on 16 vCPUs (AMD EPYC, Intel Xeon).", "r²SCAN+rVV10 relaxation of a molecule in the DFT code, with the learned potential PET-MAD choosing the steps (28 atoms): 38 s on 16 vCPUs (AMD EPYC).", "r²SCAN+rVV10 single point of a molecule in the DFT code, with a search for lower electronic states (28 atoms): 46 s on 16 vCPUs (AMD EPYC).", "search for the step's paths with the learned potential PET-MAD and D3(BJ) (129 atoms): 6,572 s on 16 vCPUs (Intel Xeon).", "first guesses at the step's saddles with the learned potential PET-MAD and D3(BJ) (129 atoms): 782 s on 16 vCPUs (AMD EPYC).", "searches for saddles and their ends with a learned potential, and not DFT, 3 runs (129 atoms): 41 to 259 s each on one shared H100.", "turning groups about their bonds, with no energies: 4 s on 4 vCPUs (AMD EPYC).", "checks of the proposed structures with the learned potential PET-MAD and D3(BJ) (129 atoms): 767 s on 8 vCPUs (Intel Xeon).", "r²SCAN+rVV10 search for saddles and their ends in the DFT code, with the learned potential PET-MAD choosing the steps (129 atoms): 7,822 s on 32 vCPUs (Intel Xeon).", "r²SCAN+rVV10 search for saddles and their ends in the DFT code, with the learned potential PET-MAD choosing the steps (129 atoms): 1,371 s on 16 vCPUs (AMD EPYC).", "r²SCAN+rVV10 relaxation of a molecule in the DFT code, with the learned potential PET-MAD choosing the steps (10 atoms): 22 s on 8 vCPUs (AMD EPYC).", "r²SCAN+rVV10 single point of a molecule in the DFT code, with a search for lower electronic states (10 atoms): 22 s on 8 vCPUs (AMD EPYC).", "rev-vdW-DF2 single point of a molecule in the DFT code, with a search for lower electronic states (28 atoms): 48 s on 16 vCPUs (Intel Xeon).", "optB88-vdW single point of a molecule in the DFT code, with a search for lower electronic states (28 atoms): 66 s on 16 vCPUs (AMD EPYC).", "HSE06-D3(BJ) single point of a molecule in the DFT code, with a search for lower electronic states (28 atoms): 56 s on 16 vCPUs (AMD EPYC).", "ωB97M-V single point of a molecule in the DFT code, with a search for lower electronic states (28 atoms): 111 s on 16 vCPUs (AMD EPYC).", "rev-vdW-DF2 single point of a molecule in the DFT code, with a search for lower electronic states (10 atoms): 16 s on 8 vCPUs (AMD EPYC).", "optB88-vdW single point of a molecule in the DFT code, with a search for lower electronic states (10 atoms): 22 s on 8 vCPUs (AMD EPYC).", "HSE06-D3(BJ) single point of a molecule in the DFT code, with a search for lower electronic states (10 atoms): 19 s on 8 vCPUs (AMD EPYC).", "ωB97M-V single point of a molecule in the DFT code, with a search for lower electronic states (10 atoms): 48 s on 8 vCPUs (AMD EPYC).", "rev-vdW-DF2 single point, with a search for lower electronic states, 2 runs (101 to 129 atoms): 33 to 186 s each on 16 vCPUs (AMD EPYC, Intel Xeon).", "optB88-vdW single point, with a search for lower electronic states, 2 runs (101 to 129 atoms): 36 to 52 s each on 16 vCPUs (AMD EPYC).", "HSE06-D3(BJ) single point, with a search for lower electronic states (101 atoms): 18 s on one H200.", "ωB97M-V single point, with a search for lower electronic states (101 atoms): 29 s on one H200.", "rev-vdW-DF2 single points on 5 structures in the DFT code, with a search for lower electronic states (129 atoms): 353 s on 16 vCPUs (AMD EPYC).", "optB88-vdW single points on 5 structures in the DFT code, with a search for lower electronic states (129 atoms): 355 s on 16 vCPUs (AMD EPYC).", "HSE06-D3(BJ) single points on 5 structures in the DFT code, with a search for lower electronic states (129 atoms): 1,092 s on 16 vCPUs (AMD EPYC).", "ωB97M-V single points on 5 structures in the DFT code, with a search for lower electronic states (129 atoms): 6,112 s on 16 vCPUs (Intel Xeon).", "r²SCAN+rVV10 force constants by finite differences in the DFT code, 14 runs (28 to 129 atoms): 283 to 3,224 s each on 16 vCPUs (AMD EPYC, Intel Xeon).", "HSE06-D3(BJ) single point, with a search for lower electronic states (129 atoms): 236 s on 16 vCPUs (AMD EPYC).", "ωB97M-V single point, with a search for lower electronic states (129 atoms): 744 s on 16 vCPUs (AMD EPYC).", "r²SCAN+rVV10 force constants by finite differences in the DFT code (10 atoms): 257 s on 8 vCPUs (AMD EPYC)."]}